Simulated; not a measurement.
{"formula": "Y2Fe2Ni15", "space_group": "R-3m", "property": "magnetic ground state among collinear orders", "method": {"name": "r²SCAN", "program": "dft", "known_error": "On metals of V to Ni other than oxides and halides in our tests, it told rightly whether a magnet has a net moment or is an antiferromagnet in 82 of 96, made strong magnets' net moments 14% too large on average, and gave moments to 13 of 22 that have no magnetic order. Its competing phases and elements may have used any of our builds. Put on one zero, their energies agreed within 0.13 meV per atom in nine of ten, but about one magnetic run in fifty ended in another state."}, "notes": ["The moments are spins alone, and a site's is that within a sphere whose radius is about 0.4 of its atom's shortest bond.", "A label such as Ni1 counts that element's sites, in the structure's order.", "Moments that are too large can reverse the polarisation's sign, as they do in iron.", "r²SCAN puts the magnetic metals Cr, Fe and Co too low in energy beside many of their compounds, so one that has been made can seem unstable, most of all where that element is among its competing phases.", "In our tests r²SCAN made most magnetic metals' net moments too large, a few by over half. A weak moment can be several times too large, and even a large one may not be real."], "caution": "Some of these results are doubtful; see the notes after them.", "values": {"magnetic_order": "ferromagnetic", "kind_of_order_is_decided_in_this_method": true, "net_moment_μB_per_formula_unit": 13.3, "magnetisation_T": 0.66, "site_moments_μB": {"Y": -0.11, "Fe": 2.99, "Ni1": 0.61, "Ni2": 0.6, "Ni3": 0.58}, "spin_polarisation_at_fermi_level_percent": -68, "list_of_orders": [{"order": "parallel spins", "energy_meV_per_magnetic_atom": 0}, {"order": "spins opposed in none of the Fe–Fe pairs at 2.28 Å, 1/3 at 5.06 Å and 1/3 at 7.46 Å", "energy_meV_per_magnetic_atom": 16.7}, {"order": "spins opposed in none of the Fe–Fe pairs at 2.28 Å, 1/3 at 5.06 Å and 2/3 at 7.46 Å", "energy_meV_per_magnetic_atom": 17.6}, {"order": "spins opposed in none of the Fe–Fe pairs at 2.28 Å, 2/3 at 5.06 Å and 2/3 at 7.46 Å", "energy_meV_per_magnetic_atom": 30}, {"order": "spins opposed in all of the Fe–Fe pairs at 2.28 Å, 1/3 at 5.06 Å and 1/3 at 7.46 Å", "energy_meV_per_magnetic_atom": 54}]}, "structure": {"cell": {"a": 8.232, "c": 12.042}, "sites": [["Y", "6c", 0, 0, 0.3437], ["Fe", "6c", 0, 0, 0.0946], ["Ni", "9d", 0.5, 0, 0.5], ["Ni", "18f", 0.2961, 0, 0], ["Ni", "18h", 0.1654, 0.8346, 0.1768]], "relaxed_in": "r²SCAN", "starting_structure": "a calculated one from the Alexandria database"}, "ground_state": {"method": "r²SCAN", "program": "dft", "energy_above_hull_meV_per_atom": 40}, "notes_on_the_results": {"notes": ["By their coarse meshes of k-points, the list's energies can be several meV off.", "The polarisation is averaged over about 0.1 eV, and is negative since it favours the minority spin.", "This is the lowest state found from 11 collinear starts. The list's distances and energies, per Fe or Ni atom, are from rougher runs with fewer k-points, on the structure relaxed from parallel spins. With the two compared states relaxed and with the full k-points, the best other state of short period (spins opposed in none of the pairs at 2.28 Å, 1/3 at 5.06 Å and 2/3 at 7.46 Å) lies 18.0 meV per Fe or Ni atom higher. An order that turns over less often, as with two layers up and two down, or unevenly, as with one spin in four, lies closer to parallel spins, at +16.7 meV per Fe or Ni atom in the rougher runs, but isn't counted as the best other state. The list leaves out further states, from +40 up."]}}